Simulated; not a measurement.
{"formula": "Y2ScCu", "space_group": "Imm2", "property": "magnetic ground state among collinear orders", "method": {"name": "r²SCAN", "program": "dft", "known_error": "On metals with no moment on V to Ni or in an f shell in our tests, it told rightly whether a magnet has a net moment or is an antiferromagnet in 4 of 7, gave moments to 7 of 18 that have no magnetic order, and made weak magnets' moments several times too large. Its competing phases and elements may have used any of our builds. Put on one zero, their energies agreed within 0.13 meV per atom in nine of ten, but about one magnetic run in fifty ended in another state."}, "values": {"magnetic_order": "none", "kind_of_order_is_decided_in_this_method": true, "net_moment_μB_per_formula_unit": 0.0}, "structure": {"cell": {"a": 3.522, "b": 5.147, "c": 10.989}, "sites": [["Y", "2a", 0, 0, 0], ["Y", "2b", 0, 0.5, 0.2053], ["Sc", "2a", 0, 0, 0.4035], ["Cu", "2b", 0, 0.5, 0.7181]], "relaxed_in": "r²SCAN", "starting_structure": "a calculated one from the Alexandria database"}, "ground_state": {"method": "r²SCAN", "program": "dft", "energy_above_hull_meV_per_atom": 80}, "notes_on_the_results": {"notes": ["No lower state came from starting with parallel or opposed spins."]}}